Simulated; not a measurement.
{"formula": "Na3PtF7", "space_group": "Cm", "property": "effective masses", "method": {"name": "r²SCAN without spin–orbit coupling or phonons, as the bare bands' conductivity masses, averaged over each edge's carriers at 300 K", "program": "The DFT code and BoltzTraP2 26.3.1"}, "notes": ["A carrier's mass is the harmonic mean over directions.", "The distance to the next band is the least at one k-point, among the states within 0.1 eV of the edge.", "A density-of-states mass gives the effective density of states at 300 K, and can lie under the conductivity mass where a band isn't parabolic.", "Spin–orbit coupling on its heavy atoms can change the masses markedly.", "Values are capped at 50 mₑ. A heavier mass is only rough, and the interpolation's noise can make it far too light.", "Coordinates of k are in the reciprocal axes of the conventional cell.", "The remaining notes are on the crystal's structure and ground state.", "In our tests on compounds of Rh, Ir, Pd, Pt or Au with oxygen or a halogen, the gap in r²SCAN was typically 30 to 50% narrower than HSE06's, which may itself be too wide."], "caution": "Some of these results are doubtful; see the notes after them.", "values": {"electron_mass_mₑ": 5.1, "electron_masses_by_direction_mₑ": {"along b": 4.2, "at 5° from a": 4.8, "at 5° from the normal to the ab plane": 7.1}, "electron_density_of_states_mass_mₑ": 5.2, "effective_density_of_conduction_states_at_300_K_per_cm3": 3e+20, "conduction_bottom_at": "zone-boundary point k = (1, 0, −0.5)", "distance_to_the_next_conduction_band_eV": 0.16, "hole_mass_mₑ": "over 50", "hole_masses_by_direction_mₑ": {"at 7° from a": 49, "along b": "over 50", "at 7° from the normal to the ab plane": "over 50"}, "hole_density_of_states_mass_mₑ": 23, "effective_density_of_valence_states_at_300_K_per_cm3": 2.9e+21, "valence_top_at": "zone-boundary point k = (0, 0, 0.5)", "distance_to_the_next_valence_band_eV": 0.27}, "structure": {"cell": {"a": 7.714, "b": 7.561, "c": 5.893, "beta": 119.61}, "sites": [["Na", "2a", 0, 0, 0], ["Na", "4b", 0.0058, 0.2653, 0.5451], ["Pt", "2a", 0.5019, 0, 0.0439], ["F", "2a", 0.3503, 0, 0.229], ["F", "2a", 0.6584, 0, 0.8658], ["F", "2a", 0.9984, 0, 0.6384], ["F", "4b", 0.1462, 0.3024, 0.2741], ["F", "4b", 0.3574, 0.1934, 0.8089]], "relaxed_in": "r²SCAN", "starting_structure": "a calculated one from the Alexandria database"}, "ground_state": {"method": "r²SCAN", "program": "dft", "energy_above_hull_meV_per_atom": 59, "magnetic_order": "none"}, "notes_on_the_results": {"notes": ["Holes, whose edge lies at the zone-boundary point k = (0, 0, 0.5): 49.0 mₑ at 7° from a, 53 along b and 170 at 7° from the normal to the ab plane, with a harmonic mean of 66. Their density-of-states mass, with all bands and valleys, is 23.5 mₑ. At the edge's own wavevector, the next band lies 0.27 eV lower. Among the states within 0.1 eV of the edge, that vertical distance is no smaller."], "on_the_method": {"known_error": "We have no test on bands as narrow as its electrons' and holes', whose masses depend strongly on the functional, and whose real carriers often hop as small polarons."}}, "run_times": {"this_property": ["r²SCAN single point with band energies (11 atoms, 60 k-points, bands at 97 k-points): 32 s on 4 vCPUs (Intel Xeon).", "r²SCAN single point with band energies, 3 runs (11 atoms, 60 k-points): from 19 s (bands at 320 k-points) to 27 s (bands at 296 k-points) on 16 vCPUs (Intel Xeon), summing to 70 s.", "BoltzTraP2, band interpolation and Boltzmann transport (11 atoms, 6 bands, 353 irreducible k-points): 6 s on 4 vCPUs (AMD EPYC).", "Together these used 21 vCPU-minutes."]}}